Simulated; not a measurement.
{"formula": "CrAsO4", "space_group": "Imma", "property": "effective masses", "method": {"name": "r²SCAN+U without spin–orbit coupling or phonons, as the bare bands' conductivity masses, averaged over each edge's carriers at 300 K", "program": "The DFT code and BoltzTraP2 26.3.1"}, "notes": ["A carrier's mass is the harmonic mean over directions.", "The distance to the next band is the least at one k-point, among the states within 0.1 eV of the edge.", "A density-of-states mass is that of one band with both spins which would hold as many carriers.", "The moments are held in their order, which a real crystal may have lost at 300 K. Another order, even of nearly the same energy, can halve or double a heavy mass.", "These masses can depend strongly on the U, and with the same U two codes differed by a quarter in one of our tests. Real carriers in such a crystal may hop as small polarons, which are left out.", "Coordinates of k are in the reciprocal axes of the conventional cell.", "The remaining notes are on the crystal's structure and ground state.", "A real form can lie above another if it is made at high pressure or temperature. DFT can also misrank two forms, as r²SCAN puts rutile above anatase, and hcp Co above bcc.", "In our tests on oxides, the gap in r²SCAN with a U missed measured ones by 0.5 eV on average, and was about as often too wide as too narrow.", "r²SCAN+U can choose the wrong magnetic order, or give one to a crystal that really has none."], "caution": "Some of these results are doubtful; see the notes after them.", "structure": {"cell": {"a": 10.622, "b": 13.338, "c": 6.499}, "sites": [["Cr", "4a", 0, 0, 0], ["Cr", "8g", 0.25, 0.1357, 0.25], ["As", "4e", 0, 0.25, 0.061], ["As", "8g", 0.25, 0.5742, 0.25], ["O", "8h", 0, 0.144, 0.9248], ["O", "8i", 0.1287, 0.25, 0.2199], ["O", "16j", 0.1357, 0.0184, 0.2078], ["O", "16j", 0.2146, 0.1414, 0.5452]], "relaxed_in": "r²SCAN+U (U = 1 eV on Cr)", "starting_structure": "a calculated one from the Materials Project"}, "values": {"electron_mass_mₑ": 1.6, "electron_masses_by_direction_mₑ": {"along b": 0.56, "along a": 18, "along c": 19}, "electron_density_of_states_mass_mₑ": 3.8, "effective_density_of_conduction_states_at_300_K_per_cm3": 1.8e+20, "conduction_bottom_at": "near k = (0, 0, 0.52)", "distance_to_the_next_conduction_band_of_its_spin_eV": 0.0, "distance_to_the_conduction_bottom_of_the_other_spin_eV": 0.18, "hole_mass_mₑ": 22, "hole_masses_by_direction_mₑ": {"along c": 14, "along a": 26, "along b": 35}, "hole_density_of_states_mass_mₑ": 15, "effective_density_of_valence_states_at_300_K_per_cm3": 1.5e+21, "valence_top_at": "near k = (0.5, 0, 0.33)", "distance_to_the_next_valence_band_of_its_spin_eV": 0.0, "distance_to_the_valence_top_of_the_other_spin_eV": 0.06}, "ground_state": {"method": "r²SCAN+U", "program": "dft", "energy_above_hull_meV_per_atom": 17, "magnetic_order": "ferrimagnetic", "kind_of_order_is_decided_in_this_method": false}, "notes_on_the_results": {"notes": ["HSE06 puts the valence top near k = (0.72, 0, 0.34), so the holes' masses may differ from these.", "The remaining notes are on the crystal's structure and ground state.", "The crystal lies 17 meV per atom above another structure of this formula, one from our own calculations in space group Pbcn.", "The magnetic order is undecided, since the lowest states are too close to rank with confidence.", "The gap depends on the order: in r²SCAN+U and on the same k-points, another state, with opposed spins and no net moment, has a gap that is 0.16 eV narrower."], "on_the_method": {"known_error": "We have no test on magnets or on bands as narrow as its holes', whose masses depend strongly on the functional and the U, and whose real carriers often hop as small polarons."}}, "run_times": {"this_property": ["r²SCAN+U single point with band energies, 6 runs (36 atoms, 96 k-points, spin-polarised): from 55 s (bands at 2 k-points) to 5.9 min (bands at 253 k-points) on 16 vCPUs (AMD EPYC), summing to 23 min.", "BoltzTraP2, band interpolation and Boltzmann transport (36 atoms, 21 bands, 441 irreducible k-points): 7 s on 4 vCPUs (Intel Xeon).", "Together these used 6.2 vCPU-hours."]}}